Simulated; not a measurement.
{"fragment": "MoO(OH)", "formula": "MoHO2", "face": "Mo₅Si₃(110)", "about": "Part of a network of reactions for the thermal atomic layer deposition of Mo5Si3 on itself. The slab was cut from the crystal at rev-vdW-DF2's lattice (a = 9.661, c = 4.905 Å), and is 6.8 Å thick, with its lowest 39% of atoms held and Si outermost. In rev-vdW-DF2 it had the lowest surface energy of 18 endings of 3 low-index faces that aren't polar, each in its smallest cell, at chemical potentials midway between those of the film's equilibria with its two neighbouring solids. In rev-vdW-DF2's tests of this slab with Cl, CO and an adatom, a finer k-mesh than the energies' moved an energy of adsorption by up to 0.01 eV (0.7%), a wider cell (where the site was the same) by 0.010 eV (0.5%), and more held layers by 0.11 eV (5.8%), where the percentages are of those energies' mean size.", "method": "Plane-wave PAW DFT. rev-vdW-DF2 made the structures and vibrations, from starts that learned potentials proposed, and r²SCAN+rVV10, optB88-vdW and RPBE are single points on those structures. optB88-vdW is close kin to rev-vdW-DF2, so their agreement shows little, and RPBE has no dispersion, so it binds large fragments too weakly. A star marks what is adsorbed. Each fragment is alone in its cell on a clean face, where a film that grows is crowded and rough. Energies are electronic, with no zero-point energy unless they say so. The slab is Mo30Si24, with its lowest 21 atoms held, in a cell of 1.01 nm² by 22.5 Å, with a dipole correction. Its k-mesh is 2×2 shifted for structures and 3×3 for energies, which are extrapolated from a Gaussian smearing of 0.2 eV. Each energy had a search for lower electronic states. rev-vdW-DF2's also tested for a magnet, and the other methods have spin only where it found one. Free molecules and solids were relaxed in rev-vdW-DF2 too, in cells and meshes of their own, and each method has one cutoff for them and the slab. Atoms count as bonded within 1.22 times the sum of their covalent radii plus 0.1 Å, and hollows of different stacking aren't told apart. Wavenumbers are with the slab held still, so by the reduced mass the stretch of a bond to one of its atoms is too low, by up to about half where that atom is much the lighter.", "search": "The learned potential PET-MAD relaxed 112 starts, which were made by docking it at random sites. It then tried 64 changes to the lowest. Another learned potential relaxed 144 more starts. DFT relaxed 5 of the proposed structures.", "known_errors": ["Against 9 binding energies of H, O and small molecules on Ru, Rh and Ir, derived from measurements, the mean absolute error was 0.33 eV (29% of the mean size) in rev-vdW-DF2, 0.49 (43%) in r²SCAN+rVV10, 0.33 (29%) in optB88-vdW and 0.29 (25%) in RPBE. In rev-vdW-DF2, all of them were too strong. RPBE's error is mostly that of NH₃ and two alkanes, which it binds too weakly or not at all. In rev-vdW-DF2, 7 differences between them of over 0.2 eV (0.61 on average) were 25% off, and 100% had the right sign. So rev-vdW-DF2 missed our pass mark (0.2 eV and 25%, with differences under 50% off and 85% right in sign). Trends between faces are barely tested. No measured case had a halogen, a precursor or a large ligand, or was on Mo or a compound.", "In all 26 whole reactions that were checked against tabulated enthalpies (of metal halides, carbonyls and RuO₄), all four methods put the way from the gaseous precursor to the film too far uphill, by a mean 1.6 to 1.9 eV a molecule (47% to 57% of the mean size). Their spread doesn't show this error, and how it's shared among the steps is unknown.", "A random 75 early fragments were searched again, about three times as hard and from another seed. In rev-vdW-DF2 that found a state over 0.1 eV lower (3% of a mean formation energy) in 6 of them, by at most 0.8 eV. The larger ones among them had had about 50 to 65 starts on PET-MAD, where later ones have 112."], "first_starts_that_became_something_else_on_PET-MAD": {"Mo(OH)* + O*": 4, "MoO* + OH*": 2}, "formation_energy_eV": {"reaction": "Mo(solid) + 2 H2O(g) → MoO(OH)* + 1.5 H2(g)", "rev-vdW-DF2": -0.98, "r²SCAN+rVV10": -1.07, "optB88-vdW": -1.15, "RPBE": -0.47, "range": "0.68 eV, 74% of their mean size (0.17 eV without RPBE)", "signs": "agree"}, "in_rev-vdW-DF2": {"bonded": "Mo to 3 Mo and 3 Si; O to 2 Mo", "bonds_to_the_slab_Å": {"Mo1–Si(s)": [2.39, 2.47, 2.52], "Mo1–Mo(s)": [2.94, 3.01, 3.21], "O4–Mo(s)": [1.97, 2.05]}, "own_bonds_Å": {"Mo1–O2": 1.89, "O2–H3": 0.97, "Mo1–O4": 2.24}, "bader_charge_e": -0.62, "bader_charges_e": {"Mo1": 0.9, "O2": -1.05, "H3": 0.57, "O4": -1.04}, "work_function_eV": {"clean": 4.92, "with_it": 4.84}, "d_band_centre_of_the_bonded_atoms_when_clean_eV": -0.34, "largest_move_of_a_slab_atom_Å": 0.35, "wavenumbers_cm-1": "70 104 138 175 223 238 350 363 501 575 668 3661", "poses_and_their_eV_above_it_on_the_structures_mesh": [["Mo to 3 Mo and 3 Si; O to 2 Mo", 0.0], ["Mo to 3 Mo and 3 Si; O to 2 Mo", 0.32], ["Mo to 3 Mo and 3 Si; O to 2 Mo (×2)", 0.32], ["Mo to 3 Mo and 3 Si; O to 1 Mo", 0.52]], "structure_Å": "Mo1 0.00 0.00 0.82; O2 -0.41 -0.41 2.61; H3 -1.27 -0.71 2.95; O4 -2.20 0.24 0.46; Mo(s) 0.70 0.61 -2.05; Si(s) -0.68 -1.41 -0.99; Mo(s) -1.77 1.58 -0.93; Mo(s) 1.91 -1.83 -0.99; Si(s) 2.34 0.56 0.08; Si(s) 0.64 2.27 0.07; Mo(s) -3.58 -0.46 -0.89"}, "run_times": ["a search for a fragment's poses with the learned potential PET-MAD (58 atoms): 418 s on 16 vCPUs (AMD EPYC).", "relaxations with a learned potential, and not DFT (58 atoms): 20 s on one shared H100.", "rev-vdW-DF2 relaxation of a slab, 6 runs (54 to 58 atoms): 20 to 159 s each on 16 vCPUs (AMD EPYC, Intel Xeon).", "rev-vdW-DF2 single point on a slab, with a search for lower electronic states, 3 runs (54 to 58 atoms): 14 to 272 s each on 16 vCPUs (AMD EPYC, Intel Xeon).", "r²SCAN+rVV10 single point on a slab, with a search for lower electronic states, 2 runs (54 to 58 atoms): 86 to 105 s each on 16 vCPUs (AMD EPYC, Intel Xeon).", "optB88-vdW single point on a slab, with a search for lower electronic states, 2 runs (54 to 58 atoms): 19 to 24 s each on 16 vCPUs (AMD EPYC).", "RPBE single point on a slab, with a search for lower electronic states, 2 runs (54 to 58 atoms): 16 to 74 s each on 16 vCPUs (AMD EPYC, Intel Xeon).", "rev-vdW-DF2 force constants of an adsorbate by finite differences in the DFT code (58 atoms): 205 s on 16 vCPUs (AMD EPYC)."]}